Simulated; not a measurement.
{"formula": "Mg2SbN3", "space_group": "Cmc2_1", "property": "doping limits", "method": {"name": "r²SCAN supercells of the charged native defects, at one k-point, corrected for their size, and set against HSE06's band edges", "program": "VASP 6.6.1, with our DFT code for the band edges and the permittivity, and pydefect 0.10.1 for the correction", "known_error": "Where two crystals' limits differed by 0.75 eV or more, the one with the lower value had reached the higher measured carrier density in 26 of 26 p-type pairs, mostly against three oxides, and 36 of 47 n-type ones, and in wide gaps the limits can be too hopeful by 0.7 eV or more."}, "notes": ["The limits are from vacancies of Mg, Sb and N; interstitial Mg, Sb and N; the antisites N on Mg, Mg on N, Sb on Mg and Mg on Sb. Net charges are in brackets, with any spin. With its electrons paired, each is taken at its usual charges, or, if it has none, at growing charges of both signs, up to one that is too great for it, and beyond 4 only as far as its ions' full charges lead. Unpaired electrons are tried where one of those states has a level for them. A listed state needn't be the defect's stable one anywhere in the gap, and at a high charge may include carriers that the host traps beside it. The supercell has 72 atoms, and its images lie 10.3 Å apart. There, at one mean-value k-point, away from Γ, VASP relaxed 77 defect structures with PBEsol, and then, with r²SCAN, each defect's best at each charge that it held. A relaxation stops, often at its first step in the second functional, once it is predicted to gain under 4 meV more in the first or 8 meV in the second, and that gain is counted. One that runs out of steps may have up to 50 meV left. The size correction (after Kumagai and Oba) uses a static permittivity of 8.1 to 10.4 by axis.", "A limit is the Fermi level at which the first of these native defects costs nothing, and says nothing of whether a dopant dissolves or is shallow.", "The remaining notes are on the crystal's structure and ground state.", "The gap in r²SCAN is typically 20 to 30% too narrow, by our tests."], "values": {"host_band_gap_eV": 2.7, "p_type_limit_above_valence_band_eV": 0.92, "n_type_limit_below_conduction_band_eV": -0.7, "growth_for_these_limits": "the one that needs the least gas"}, "structure": {"cell": {"a": 10.257, "b": 5.897, "c": 5.357}, "sites": [["Mg", "8b", 0.1703, 0.1622, 0], ["Sb", "4a", 0, 0.3244, 0.4942], ["N", "4a", 0, 0.347, 0.8752], ["N", "8b", 0.1606, 0.1745, 0.3893]], "relaxed_in": "r²SCAN", "starting_structure": "a calculated one from the Materials Project"}, "ground_state": {"method": "r²SCAN", "program": "our DFT code", "energy_above_hull_meV_per_atom": 0, "magnetic_order": "none"}, "notes_on_the_results": {"notes": ["Aligned by the mean electrostatic potential, HSE06's valence-band top lies 0.56 eV below r²SCAN's, and its conduction-band bottom 0.16 eV above r²SCAN's, whose gap is 1.99 eV with the supercell's settings. These values leave out spin–orbit coupling, which hardly changes the ground state's gap. The chemical potentials are bounded by the crystal's competing phases, calculated in our DFT code with r²SCAN at 0 K, and by N₂ at 1000 K and 1 bar, with free energies from CODATA and the NIST-JANAF tables. Any lower form of its own formula is ignored.", "p-type limit: 0.92 eV, counted from the valence-band top into the gap. With the Fermi level there, the N vacancy (+) costs nothing. This is with chemical potentials, counted from the elements at 0 K, of −1.49 eV for Mg, 0.00 eV for Sb and −0.07 eV for N, in equilibrium with elemental Sb and solid Mg₃N₂ from the Materials Project. By these energies the crystal can't form from N₂ at 1000 K and 1 bar (−1.03 eV for N), so the growth that needs the least of that gas is taken, whether or not it is the best. For p-type doping it is usually the worst.", "In that growth, with the Fermi level at the valence-band top, the formation energies, in the order in which the donors would pin it, are −0.92 eV for the N vacancy (+), −2.03 eV for Sb on Mg (3+), −1.34 eV for interstitial Mg (2+), −1.35 eV for Mg on N (3+), −0.61 eV for Sb on Mg (2+, spin 1/2), 0.03 eV for Mg on N (4+, spin 1/2), 0.16 eV for Mg on N (2+, spin 1/2), 0.30 eV for the N vacancy (3+), 0.65 eV for interstitial Sb (5+), 0.74 eV for interstitial Sb (4+, spin 1/2), 1.14 eV for Mg on N (5+), 0.77 eV for interstitial Sb (3+), 0.95 eV for interstitial N (3+), 1.58 eV for interstitial N (2+, spin 1/2), 1.02 eV for Sb on Mg (+), 3.34 eV for N on Mg (3+), 1.70 eV for Mg on N (+), 3.58 eV for N on Mg (2+, spin 1/2), 2.33 eV for interstitial N (+) and 4.39 eV for N on Mg (+). Where a defect costs more at a greater charge, by these energies it never takes that charge with the Fermi level in the gap. Around the N vacancy (+), its nearest Sb (at first 1.95 Å away) moves about 0.2 Å inwards, and its 3 nearest Mg (at first 2.08 Å away) move by 0.2 to 0.6 Å outwards.", "n-type limit: −0.70 eV, counted from the conduction-band bottom into the gap, and so inside the band. Only with the Fermi level there would Mg on Sb (3−) cost nothing. This is in the same growth.", "In that growth, with the Fermi level at the conduction-band bottom, the formation energies, in the order in which the acceptors would pin it, are 2.11 eV for Mg on Sb (3−), 1.97 eV for Mg on Sb (2−, spin 1/2), 1.35 eV for the N vacancy (−), 3.40 eV for the Mg vacancy (2−), 5.34 eV for interstitial N (3−), 8.16 eV for the Sb vacancy (4−, spin 1/2), 10.35 eV for the Sb vacancy (5−), 4.77 eV for interstitial N (2−, spin 1/2), 3.11 eV for interstitial N (−), 4.23 eV for the Mg vacancy (−, spin 1/2) and 5.08 eV for N on Mg (−). Where a defect costs more at a greater charge, by these energies it never takes that charge with the Fermi level in the gap. Mg on Sb (3−) has 4 N at 2.01 to 2.13 Å, where Sb had 4 N at 1.95 to 2.05 Å.", "HSE06 often falls short in a gap this wide. DD-RSH-CAM, a hybrid whose exact exchange follows the crystal's screening in r²SCAN, puts the band edges 3.3 eV apart, by our DFT code and without spin–orbit coupling. With its edges in place of HSE06's, the same defects would give a p-type limit of 1.39 eV and an n-type limit of −0.55 eV. In our tests on four oxides and nitrides, published n-type limits lay within about 0.2 eV of DD-RSH-CAM's, and three p-type ones between the two hybrids'.", "The N vacancy (2+) is left out, since it doesn't hold that charge here, and takes electrons from the valence band or from distant atoms. The N vacancy (3−), the N vacancy (2−), N on Mg (3−), N on Mg (2−) and Mg on N (−) are left out, since each doesn't hold that charge here, and gives electrons to the conduction band or to distant atoms. Whether a defect holds a charge was tested only in PBEsol or r²SCAN, so a state that is left out might be held with the Fermi level between r²SCAN's band edge and HSE06's. The n-type limit lies beyond r²SCAN's own band edge, so such a state could pin the Fermi level sooner. Far inside a band, a charge state that wasn't calculated can form first. So may one that the defect doesn't hold at the band's edge. Such a limit can therefore be too hopeful, by up to about 1 eV.", "The remaining notes are on the crystal's structure and ground state.", "An estimate puts this formula's other structure higher. It rests on a stored DFT result in our DFT code's r²SCAN+rVV10, shifted by a fit to the scale of our DFT code's r²SCAN. Only the shift depends on a structure that a learned potential relaxed."]}, "run_times": {"this_property": ["Our DFT code, r²SCAN single point (12 atoms, 72 k-points): 8 s on 4 vCPUs (AMD EPYC).", "Our DFT code, HSE06 single point with band energies (12 atoms, 64 k-points, bands at 2 k-points): 38 s on 16 vCPUs (AMD EPYC).", "Our DFT code, r²SCAN single point with band energies (12 atoms, 150 k-points, bands at 4 k-points): 11 s on 4 vCPUs (AMD EPYC).", "Our DFT code, r²SCAN DFPT Γ-point phonons, permittivity and Born charges with their ground state (12 atoms, 96 k-points, further k-points of its own for the field's response): 3.0 min on 4 vCPUs (Intel Xeon Platinum 8488C).", "pydefect, finite-size charge corrections, 108 runs: 1 to 4 s each on 4 vCPUs, summing to 4.0 min.", "Our DFT code, r²SCAN DFPT permittivity and Born charges with their ground state (12 atoms, 96 k-points, further k-points of its own for the field's response): 35 s on 16 vCPUs (AMD EPYC).", "Our DFT code, RPA@r²SCAN dielectric matrix at one q-point with its ground state (12 atoms, 4 k-points, 676 empty bands, 150 eV screening cutoff): 12 s on 16 vCPUs (AMD EPYC).", "Our DFT code, DD-RSH-CAM single point (12 atoms, 64 k-points): 44 s on 16 vCPUs (AMD EPYC).", "Our DFT code, DD-RSH-CAM's screened stand-in single point with band energies (12 atoms, 64 k-points, bands at 2 k-points): 58 s on 16 vCPUs (AMD EPYC).", "Its runs, timed or not, include those on the perfect crystal, and any on an element, but not those behind its hull of competing phases."]}}